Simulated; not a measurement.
{"formula": "Bi2Sn3Te6", "space_group": "R3m", "property": "band gap", "method": {"name": "HSE06, without phonons or spin–orbit coupling, but for the values that name the coupling", "program": "dft", "known_error": "In our tests HSE06 closed several narrow gaps, of up to 0.3 eV, and an optical one of 0.75 eV. A zero can also be false where the real crystal has a lower symmetry."}, "notes": ["The calculation keeps the crystal's symmetry, so it could miss a gap that needs orbitals or charges to order, or atoms to pair."], "caution": "The crystal's structure or ground state is in some doubt; see the notes after the results.", "values": {"band_gap_eV": 0.0, "band_gap_with_spin_orbit_eV": 0.0}, "structure": {"cell": {"a": 4.404, "c": 66.009}, "sites": [["Bi", "3a", 0, 0, 0], ["Bi", "3a", 0, 0, 0.2721], ["Sn", "3a", 0, 0, 0.4535], ["Sn", "3a", 0, 0, 0.5444], ["Sn", "3a", 0, 0, 0.7275], ["Te", "3a", 0, 0, 0.0846], ["Te", "3a", 0, 0, 0.188], ["Te", "3a", 0, 0, 0.3598], ["Te", "3a", 0, 0, 0.6365], ["Te", "3a", 0, 0, 0.8101], ["Te", "3a", 0, 0, 0.9128]], "relaxed_in": "r²SCAN+rVV10", "starting_structure": "a calculated one from the Alexandria database"}, "ground_state": {"method": "r²SCAN+rVV10", "program": "dft", "energy_above_hull_meV_per_atom": 30, "band_gap_eV": 0.0, "band_gap_with_spin_orbit_eV": 0.0, "magnetic_order": "none"}, "notes_on_the_results": {"notes": ["The valence and conduction bands overlap, by at least 0.09 eV.", "When HSE06 is made self-consistent with spin–orbit coupling, any gap is still under 0.05 eV.", "The remaining notes are on the crystal's structure and ground state.", "Another structure of this formula, one built by analogy with a form of Pb₃Bi₂Te₆, in space group R-3m, lies 27 meV per atom below the crystal.", "The ground state's bands, in r²SCAN+rVV10, touch or overlap only slightly, and that functional can close a real gap."]}, "run_times": {"this_property": ["HSE06 single point with band energies (11 atoms, 49 k-points, bands at 12 k-points): 69 s on 16 vCPUs (AMD EPYC).", "HSE06+SOC single point with band energies (11 atoms, 49 k-points, bands at 5 k-points): 7.1 min on 32 vCPUs (AMD EPYC).", "Together these used 4.1 vCPU-hours."]}}